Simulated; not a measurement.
{"material": "NiSb₂ on AlGaN₂(0001)", "family": "contacts to nitride semiconductors", "design": {"semiconductor": "AlGaN2", "face": "(0001)", "contact": "NiSb2"}, "name": "NiSb₂ on AlGaN₂(0001)", "semiconductor": "AlGaN2", "semiconductor_face": "(0001)", "contact": "NiSb2", "contact_structure": "relaxed from COD 9012553", "contact_space_group": "Pnnm", "spin": "none, so any magnetic order is left out", "terminating_element": null, "segregated_element": null, "method": "Periodic cells of alternating semiconductor and contact, each with two interfaces and its own orientation of the contact, which takes the strain. The learned potential PET-MAD chose each cell's endings and arrangement. Our DFT code then relaxed all but the semiconductor's middle in r²SCAN (PAW, 480 eV). A barrier joins r²SCAN's Fermi level to the bulk's HSE06 band edges through the electrostatic potential in that middle, with spin–orbit coupling in the valence edge. It is the named face's, and the interface energy is the mean of that face's and the opposite one's. The interface energy is against the bulk semiconductor and the strained contact, whose strain energy is the learned potential's, at the chemical potentials given, which are in the middle of any range that is left free, and against the pure element for any added atoms. That with no reservoir has each cell at the potentials that favour it least, of those that the two crystals allow with the difference between the two mixed elements held as given. A relaxation has settled once its forces are under 0.12 eV/Å and the next step promises under 0.03 eV, or once they are under 0.35 eV/Å and two steps have gained under 0.03 eV.", "check_against_measurements": {"summary": "This method failed its comparison with measurements on such contacts. Against published electron barriers of 13 contacts on GaN and AlN, it was 1.16 eV off (root mean square), though studies of n-type and p-type layers differ by more than that among themselves. Within one study, the difference between two contacts was 1.00 eV off, which is worse than the 0.42 eV of predicting none. AlGaN₂, BN, most compounds and interface energies are unchecked. That comparison came before the search was made to favour stoichiometric faces, and a rerun of most of its cases was still worse than predicting none. The calculated gaps of GaN and AlN are 3.15 and 5.61 eV, against a measured 3.43 (Liu et al., MRS Proceedings) and 6.02 (Physical Review B 82, 075208, 2010). So these values are this method's, and aren't known to be a real contact's.", "properties": {}}, "notes": ["with one cell, the barrier is that of the arrangement found, and another search could give a different one", "across this face the ordered alloy is a stack of pure planes, and each face is tried with only three of its four endings, so which parent compound's layer the contact meets, and a surplus of up to a plane, needn't be a preference", "on this polar face the barrier is rough, as the potential's slope in the semiconductor's middle is followed in a straight line to the face", "every interface is clean and at 0 K; the search lets the outer 3 to 4 Å of each crystal mix, which for a reactive metal can take up most or all of the contact, as that may be only 11 Å thick", "the search is short and can miss the lowest arrangement, and the barriers have no image lowering or band bending", "the k-mesh is shifted to leave out the zone's centre, so states at a band's very edge aren't sampled; a negative barrier means that the Fermi level lies in the band, and its size is rough", "VASP supplied the band edges' small steps from the k-mesh to the true extrema, and the spin–orbit shift", "the two mixed elements' chemical potentials differ as the energies of formation of AlN and GaN do, or as nearly as the contact allows", "in choosing the cells, any more or less N than a stoichiometric face has was priced at whichever end of the semiconductor's range of chemical potentials favours it least", "AlGaN₂ is an ordered crystal, which stands for the alloy with equal parts", "the search could add or remove outer atoms, so the element that meets the contact needn't be the one that usually ends this face"], "electron_barrier_eV": 1.88, "hole_barrier_eV": 2.31, "hse06_band_gap_eV": 4.18, "interface_energy_J_per_m2": 1.47, "interface_energy_with_no_reservoir_J_per_m2": 1.47, "values_are": "means over the cells", "cells_without_a_result": 0, "barrier_standard_error_eV": 0.27, "barrier_standard_error_is": "from the 0.27 eV by which such a contact's cells usually scatter", "chemical_potentials_against_the_elements_eV": {"Al": -2.6, "Ga": -0.65, "N": -0.65, "Ni": -0.29, "Sb": -0.15}, "cells": [{"contact_face": "(001)", "contact_strains_percent": [4.9, -0.3], "area_angstrom2": 34.3, "formula": "Al16Ga20N36Ni7Sb14", "electron_barrier_eV": 1.88, "hole_barrier_eV": 2.31, "interface_energy_J_per_m2": 1.47, "rough_electron_barrier_at_the_opposite_face_eV": 2.12, "k_mesh": [6, 4, 1], "largest_force_eV_per_angstrom": 0.009, "relaxation_settled": true, "thickest_mixed_layer_angstrom": 0.0, "contact_atoms": 21, "contact_atoms_over_3.6_angstrom_from_the_semiconductors": 15, "structure_from_the_learned_potential": {"lattice_angstrom": [[0.0, 5.448, 0.0], [-6.291, 0.0, 0.0], [-3.044, 1.775, 36.459]], "species": ["Sb", "Sb", "Ni", "Sb", "Sb", "Ni", "N", "N", "N", "N", "Ga", "Ga", "Ga", "Ga", "N", "N", "N", "N", "Al", "Al", "Al", "Al", "N", "N", "N", "N", "Ga", "Ga", "Ga", "Ga", "N", "N", "N", "N", "Al", "Al", "Al", "Al", "N", "N", "N", "N", "Ga", "Ga", "Ga", "Ga", "N", "N", "N", "N", "Al", "Al", "Al", "Al", "N", "N", "N", "N", "Ga", "Ga", "Ga", "Ga", "N", "N", "N", "N", "Al", "Al", "Al", "Al", "N", "N", "N", "N", "Ga", "Ga", "Ga", "Ga", "Sb", "Sb", "Ni", "Ni", "Sb", "Sb", "Ni", "Sb", "Sb", "Sb", "Ni", "Sb", "Ni", "Sb", "Sb"], "cartesian_positions_angstrom": [[-3.223, 0.18, -14.222], [-1.556, 2.569, -14.22], [-5.538, 1.366, -14.126], [-4.602, 3.002, -12.525], [-0.161, 5.182, -12.488], [-2.388, 4.104, -12.302], [-3.093, 5.369, -10.588], [-1.625, 2.806, -10.594], [-4.738, 2.717, -10.469], [-6.267, 0.015, -10.428], [-3.099, 1.758, -9.954], [-0.083, 1.878, -9.9], [-4.644, 4.575, -9.813], [-1.584, 4.528, -9.758], [-3.147, 1.802, -7.942], [-0.014, 1.821, -7.925], [-4.711, 4.542, -7.88], [-1.566, 4.542, -7.837], [-4.717, 2.712, -7.343], [-1.584, 2.712, -7.316], [-6.284, 0.01, -7.308], [-3.143, 0.01, -7.299], [-3.148, 5.452, -5.417], [-4.719, 2.721, -5.445], [0.004, 0.005, -5.423], [-1.577, 2.719, -5.427], [-4.718, 4.536, -4.76], [-6.29, 1.819, -4.758], [-1.571, 4.54, -4.761], [-3.15, 1.819, -4.754], [-4.718, 4.54, -2.798], [-6.291, 1.816, -2.798], [-1.573, 4.54, -2.798], [-3.145, 1.816, -2.798], [-3.145, 5.448, -2.226], [-4.718, 2.724, -2.226], [0.0, 0.0, -2.226], [-1.573, 2.724, -2.226], [-3.145, 5.448, -0.334], [-4.718, 2.724, -0.334], [0.0, 0.0, -0.334], [-1.573, 2.724, -0.334], [-4.718, 4.54, 0.334], [-6.291, 1.816, 0.334], [-1.573, 4.54, 0.334], [-3.145, 1.816, 0.334], [-4.718, 4.54, 2.3], [-6.291, 1.816, 2.3], [-1.573, 4.54, 2.3], [-3.145, 1.816, 2.3], [-3.145, 5.448, 2.872], [-4.718, 2.724, 2.872], [0.0, 0.0, 2.872], [-1.573, 2.724, 2.872], [-3.148, 5.453, 4.775], [-4.715, 2.724, 4.766], [-0.005, 0.002, 4.771], [-1.576, 2.722, 4.774], [-4.722, 4.537, 5.416], [-6.285, 1.821, 5.419], [-1.577, 4.539, 5.423], [-3.15, 1.82, 5.437], [-4.725, 4.536, 7.38], [-1.581, 4.534, 7.401], [-3.15, 1.824, 7.428], [-6.273, 1.822, 7.39], [-1.548, 2.71, 7.953], [-6.288, 5.452, 7.924], [-3.168, -0.008, 7.942], [-4.727, 2.748, 7.995], [-1.499, 2.682, 9.876], [-6.314, 5.443, 9.804], [-3.19, 5.437, 9.844], [-4.724, 2.783, 9.942], [-6.227, 1.743, 10.626], [-1.598, 4.519, 10.4], [-3.119, 1.831, 10.434], [-4.775, 4.627, 10.675], [-1.364, 4.787, 12.994], [-3.226, 1.496, 13.014], [-5.431, 5.856, 12.928], [-2.29, 3.144, 14.709], [-6.319, 2.006, 14.666], [-4.554, 4.269, 14.678], [-5.435, 0.42, 16.525], [-3.152, 1.586, 16.598], [-1.426, 4.698, 16.597], [-4.578, 4.315, 18.441], [-2.292, 3.144, 18.468], [-6.298, 1.969, 18.442], [-5.433, 0.423, 20.337], [-3.142, 1.599, 20.362], [-1.429, 4.682, 20.355]]}, "structure_relaxed_in_r2scan": {"lattice_angstrom": [[0.0, 5.448, 0.0], [-6.291, 0.0, 0.0], [-3.036, 1.765, 36.5]], "species": ["Sb", "Sb", "Ni", "Sb", "Sb", "Ni", "N", "N", "N", "N", "Ga", "Ga", "Ga", "Ga", "N", "N", "N", "N", "Al", "Al", "Al", "Al", "N", "N", "N", "N", "Ga", "Ga", "Ga", "Ga", "N", "N", "N", "N", "Al", "Al", "Al", "Al", "N", "N", "N", "N", "Ga", "Ga", "Ga", "Ga", "N", "N", "N", "N", "Al", "Al", "Al", "Al", "N", "N", "N", "N", "Ga", "Ga", "Ga", "Ga", "N", "N", "N", "N", "Al", "Al", "Al", "Al", "N", "N", "N", "N", "Ga", "Ga", "Ga", "Ga", "Sb", "Sb", "Ni", "Ni", "Sb", "Sb", "Ni", "Sb", "Sb", "Sb", "Ni", "Sb", "Ni", "Sb", "Sb"], "cartesian_positions_angstrom": [[-3.231, 0.184, -14.24], [-1.568, 2.585, -14.231], [-5.549, 1.377, -14.161], [-4.624, 3.013, -12.54], [-0.162, 5.195, -12.504], [-2.398, 4.114, -12.318], [-3.098, 5.379, -10.562], [-1.617, 2.789, -10.563], [-4.735, 2.719, -10.472], [-6.268, 0.013, -10.433], [-3.099, 1.759, -9.95], [-0.077, 1.871, -9.895], [-4.646, 4.571, -9.816], [-1.585, 4.525, -9.776], [-3.149, 1.804, -7.927], [-0.01, 1.819, -7.914], [-4.712, 4.54, -7.873], [-1.564, 4.542, -7.837], [-4.717, 2.712, -7.337], [-1.583, 2.714, -7.32], [-6.285, 0.009, -7.308], [-3.142, 0.01, -7.305], [-3.146, 5.451, -5.414], [-4.719, 2.722, -5.434], [0.005, 0.005, -5.416], [-1.576, 2.72, -5.423], [-4.717, 4.537, -4.762], [-6.29, 1.819, -4.76], [-1.571, 4.54, -4.764], [-3.148, 1.818, -4.758], [-4.718, 4.54, -2.798], [-6.291, 1.816, -2.798], [-1.573, 4.54, -2.798], [-3.145, 1.816, -2.798], [-3.145, 5.448, -2.226], [-4.718, 2.724, -2.226], [0.0, 0.0, -2.226], [-1.573, 2.724, -2.226], [-3.145, 5.448, -0.334], [-4.718, 2.724, -0.334], [0.0, 0.0, -0.334], [-1.573, 2.724, -0.334], [-4.718, 4.54, 0.334], [-6.291, 1.816, 0.334], [-1.573, 4.54, 0.334], [-3.145, 1.816, 0.334], [-4.718, 4.54, 2.3], [-6.291, 1.816, 2.3], [-1.573, 4.54, 2.3], [-3.145, 1.816, 2.3], [-3.145, 5.448, 2.872], [-4.718, 2.724, 2.872], [0.0, 0.0, 2.872], [-1.573, 2.724, 2.872], [-3.146, 5.454, 4.77], [-4.713, 2.724, 4.761], [-0.002, 0.002, 4.767], [-1.573, 2.723, 4.77], [-4.718, 4.537, 5.421], [-6.283, 1.821, 5.423], [-1.576, 4.54, 5.426], [-3.148, 1.822, 5.44], [-4.722, 4.536, 7.375], [-1.578, 4.535, 7.39], [-3.149, 1.825, 7.416], [-6.272, 1.821, 7.383], [-1.548, 2.712, 7.962], [-6.286, 5.452, 7.935], [-3.162, -0.006, 7.954], [-4.725, 2.747, 8.005], [-1.502, 2.685, 9.864], [-6.31, 5.442, 9.806], [-3.181, 5.441, 9.84], [-4.721, 2.778, 9.938], [-6.23, 1.744, 10.63], [-1.593, 4.516, 10.436], [-3.114, 1.832, 10.468], [-4.766, 4.625, 10.664], [-1.389, 4.781, 13.019], [-3.212, 1.487, 13.039], [-5.443, 5.857, 12.963], [-2.297, 3.138, 14.76], [-6.321, 2.014, 14.701], [-4.563, 4.263, 14.717], [-5.443, 0.418, 16.558], [-3.157, 1.581, 16.614], [-1.438, 4.704, 16.611], [-4.578, 4.298, 18.454], [-2.296, 3.141, 18.477], [-6.306, 1.983, 18.458], [-5.437, 0.418, 20.337], [-3.139, 1.599, 20.388], [-1.444, 4.682, 20.381]]}}], "run_times": ["structure search with the learned potential PET-MAD, 2 runs (93 to 186 atoms): 573 to 971 s each on 16 vCPUs (AMD EPYC).", "r²SCAN relaxation in our DFT code (93 atoms): 223 s on 16 vCPUs (Intel Xeon).", "r²SCAN single point in our DFT code (93 atoms): 539 s on 16 vCPUs (Intel Xeon)."]}